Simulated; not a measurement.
{"formula": "BaAu6Sn2", "space_group": "P4/mmm", "property": "relaxed structure and formation energy", "method": {"name": "r²SCAN", "program": "dft", "known_error": "On alloys and other crystals with few anions or none in our tests, it missed measured formation enthalpies by 0.05 eV per atom and volumes by 1.5% on average. Its competing phases and elements may have used any of our builds. Put on one zero, their energies agreed within 0.13 meV per atom in nine of ten, but about one magnetic run in fifty ended in another state."}, "notes": ["A learned potential took the relaxation's first steps, and DFT finished it. No distortion of lower symmetry was looked for, except any that an order of spins or orbitals brings, so the crystal may be unstable against one.", "The values with spin–orbit coupling rest on a further run, with no atom moved. All the others leave it out.", "The hull is built from a list of measured and predicted phases of these elements, in the same method. Most of those were relaxed by a learned potential and then loosely by DFT, which in a few left the potential's cell as it was.", "In our tests the cohesive energies of 22 transition metals missed by 0.4 eV per atom on average, and a compound carries its elements' errors in proportion.", "The states at the Fermi level are averaged over about 0.1 eV.", "A label such as Au1 counts that element's sites, in the structure's order.", "The formation energy is relative to bcc Ba, fcc Au and grey Sn.", "Our list of phases has no other structure of this formula, so none was compared.", "r²SCAN puts grey tin, the reference for Sn, about 0.1 eV per atom too far below white tin, the metal (against the real difference in Mehl et al., arXiv:2010.07168). So a metal's formation energy can be about 0.1 eV too high for each Sn atom, as our fit to measured intermetallics also finds, with a wide scatter. That changes its energy above the hull only where elemental Sn is a competing phase."], "structure": {"cell": {"a": 4.859, "c": 8.659}, "sites": [["Ba", "1a", 0, 0, 0], ["Au", "1b", 0, 0, 0.5], ["Au", "1d", 0.5, 0.5, 0.5], ["Au", "4i", 0, 0.5, 0.3184], ["Sn", "2h", 0.5, 0.5, 0.1689]], "relaxed_in": "r²SCAN", "before_relaxation": {"source": "a guess, made by putting other elements into a known structure and scaling its cell", "space_group": "P4/mmm", "cell": {"a": 4.903, "c": 8.978}, "sites": [["Ba", "1a", 0, 0, 0], ["Au", "1b", 0, 0, 0.5], ["Au", "1d", 0.5, 0.5, 0.5], ["Au", "4i", 0, 0.5, 0.3238], ["Sn", "2h", 0.5, 0.5, 0.165]]}}, "values": {"formation_energy_eV_per_atom": -0.327, "energy_above_hull_meV_per_atom": 52, "cohesive_energy_eV_per_atom": 3.56, "band_gap_eV": 0.0, "states_at_fermi_level_per_eV_per_atom": 0.26, "unenhanced_sommerfeld_coefficient_mJ_per_K2_per_mol_of_atoms": 0.62, "density_g_per_cm3": 12.64, "volume_Å3_per_atom": 22.71, "magnetic_order": "none", "formation_energy_with_spin_orbit_eV_per_atom": -0.319, "band_gap_with_spin_orbit_eV": 0.0, "states_at_fermi_level_with_spin_orbit_per_eV_per_atom": 0.27, "dimensions_of_bonding": 3, "is_polar": false, "nearest_neighbours_Å": {"Au–Sn": 2.75, "Au–Au": 2.89, "Ba–Au": 3.67}, "neighbours": {"Ba": "8 Au at 3.67 Å and 8 Sn at 3.73 Å", "Au1": "12 Au (8 at 2.89 and 4 at 3.44 Å)", "Au2": "2 Sn at 2.87 Å and 12 Au (8 at 2.89 and 4 at 3.44 Å)", "Au3": "2 Sn at 2.75 Å, 9 Au (4 at 2.89, 1 at 3.14 and 4 at 3.44 Å) and 2 Ba at 3.67 Å", "Sn": "5 Au (4 at 2.75 and 1 at 2.87 Å), 1 Sn at 2.92 Å and 4 Ba at 3.73 Å"}, "lowest_mixture_of_other_formulas": [{"formula": "BaAu5Sn2", "space_group": "Pnma", "share_of_atoms": 0.444, "formation_energy_eV_per_atom": -0.424, "structure_is_by_analogy": true}, {"formula": "BaAu5", "space_group": "P6/mmm", "share_of_atoms": 0.333, "formation_energy_eV_per_atom": -0.486, "structure_is_from": "the Materials Project"}, {"formula": "AuSn", "space_group": "P6_3/mmc", "share_of_atoms": 0.222, "formation_energy_eV_per_atom": -0.13, "structure_is_from": "the Materials Project"}], "energy_above_that_mixture_meV_per_atom": 52}, "notes_on_the_results": {"notes": ["No lower state came from starting with parallel spins."]}, "run_times": {"relaxation_and_ground_state": ["The learned potential PET-MAD, first guess at the structure, which DFT may not use (9 atoms): 15 s on 4 vCPUs (AMD EPYC).", "r²SCAN single point, 5 runs (9 atoms): from 9 s (150 k-points, light settings) to 16 s (392 k-points) on 4 vCPUs (AMD EPYC), summing to 62 s.", "r²SCAN relaxation (9 atoms, 192 k-points, 5 steps): 16 s on 4 vCPUs (AMD EPYC).", "r²SCAN single point with band energies (9 atoms, 216 k-points, bands at 121 k-points): 15 s on 16 vCPUs (AMD EPYC).", "r²SCAN single point with density of states (9 atoms, 108 k-points, 864-point k-mesh for the density of states): 18 s on 4 vCPUs (AMD EPYC).", "r²SCAN+SOC single point with density of states (9 atoms, 108 k-points, 864-point k-mesh for the density of states): 30 s on 16 vCPUs (AMD EPYC).", "Together these used 19 vCPU-minutes."]}}